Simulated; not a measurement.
{"formula": "Bi3VO7", "space_group": "P-1", "property": "refractive index and optical absorption", "method": {"name": "r²SCAN by independent particles, moved to HSE06's gap, without excitons, local fields, phonons or spin–orbit coupling", "program": "dft", "known_error": "In our tests on 54 crystals with direct gaps over 1.2 eV, it missed the refractive index measured below the gap by 3% on average, while Abbe numbers were about a quarter too high, and absorption near the edge was often only half the measured."}, "notes": ["If p, d or f levels of Bi form a band edge, spin–orbit coupling mixes them, which can brighten a weak or forbidden transition, though not one that parity forbids, and can shrink the spread between polarisations.", "The onsets share the error of HSE06's gap. In our tests on 25 oxides of early transition metals to which it gave 2 to 4 eV, HSE06 missed the measured gap, mostly an edge of absorption, by 0.4 eV on average, and was usually too wide.", "Coordinates of k are in the reciprocal axes of the conventional cell.", "The remaining notes are on the crystal's structure and ground state.", "Another structure of this formula is level with the crystal within the error of learned potentials' estimate, and it wasn't calculated. The estimate rests on a structure that a learned potential relaxed, and DFT didn't.", "With spin–orbit coupling a gap in r²SCAN is usually too narrow, so it needn't be nearer the real one than the gap without."], "caution": "Some of these results are doubtful; see the notes after them.", "structure": {"cell": {"a": 5.735, "b": 8.55, "c": 14.206, "alpha": 81.47, "beta": 86.57, "gamma": 88.27}, "sites": [["Bi", "2i", 0.1842, 0.0118, 0.3929], ["Bi", "2i", 0.1896, 0.2445, 0.1292], ["Bi", "2i", 0.248, 0.6114, 0.3097], ["Bi", "2i", 0.257, 0.8641, 0.0445], ["Bi", "2i", 0.2928, 0.7343, 0.6562], ["Bi", "2i", 0.3324, 0.0754, 0.7865], ["V", "2i", 0.2414, 0.4605, 0.8669], ["V", "2i", 0.2605, 0.3115, 0.5488], ["O", "2i", 0.0199, 0.0531, 0.0838], ["O", "2i", -0.0064, 0.8292, 0.7334], ["O", "2i", 0.0136, 0.2346, 0.617], ["O", "2i", 0.0311, 0.4176, 0.7942], ["O", "2i", 0.1389, 0.6215, 0.9189], ["O", "2i", 0.1736, 0.9266, 0.5559], ["O", "2i", 0.2414, 0.5051, 0.5368], ["O", "2i", 0.302, 0.2478, 0.4371], ["O", "2i", 0.3038, 0.2974, 0.9461], ["O", "2i", 0.3223, 0.8178, 0.2139], ["O", "2i", 0.5134, 0.4859, 0.2046], ["O", "2i", 0.5098, 0.117, 0.2714], ["O", "2i", 0.5114, 0.7535, 0.3804], ["O", "2i", 0.4876, 0.9645, 0.915]], "relaxed_in": "r²SCAN", "starting_structure": "a calculated one from the Open Quantum Materials Database"}, "values": {"refractive_index_at_long_wavelengths": 2.24, "electronic_permittivity": 5.0, "refractive_index_at_589_nm": 2.32, "refractive_index_at_589_nm_by_polarisation": {"at 40° from b": 2.28, "at 43° from a": 2.33, "at 18° from c": 2.35}, "birefringence_at_long_wavelengths": 0.058, "birefringence_at_589_nm": 0.067, "abbe_number": 21, "onset_of_direct_absorption_at_1_per_μm_eV": 3.85, "onset_above_band_gap_eV": 0.02, "onset_of_direct_absorption_at_10_per_μm_eV": 4.34, "direct_absorption_at_589_nm_per_μm": 0, "efficiency_of_an_ideal_solar_cell_0.5_μm_thick_by_direct_absorption_percent": 0.1}, "ground_state": {"method": "r²SCAN", "program": "dft", "energy_above_hull_meV_per_atom": 0, "magnetic_order": "none"}, "notes_on_the_results": {"notes": ["Every transition is moved up by 0.90 eV, which makes the least direct gap 3.84 eV, as in HSE06. That is also its band gap, to within 0.02 eV.", "The transition across r²SCAN's least direct gap, at a point near k = (0.29, 0.34, 0.18), is weak: its Kane energy 2|p|²/m is 0.10 eV, as a mean over polarisations. The first transition at that point whose mean Kane energy is 1 eV or more lies 1.61 eV higher.", "Some polarisation reaches 1 per μm at 3.84 eV, and at 3.98 eV all of them do, a spread of 0.14 eV. The first polarisation lies at 4° from a and the last at 41° from c, 78° apart.", "Up to 11 eV, the mean ε₂, smoothed, has a peak of 8.2 at 7.6 eV.", "Spin–orbit coupling, which is left out, narrows the least direct gap by 0.19 eV, and may move the onsets by as much.", "The remaining notes are on the crystal's structure and ground state.", "The ground state's band edges weren't searched for again with spin–orbit coupling, so its gap with that may be too wide.", "Without spin–orbit coupling, a wide gap in r²SCAN of an oxide of Bi is typically within about 10% of the measured edge of absorption."]}, "run_times": {"this_property": ["HSE06 single point with band energies (44 atoms, 18 k-points, bands at 10 k-points): 66 s on 32 vCPUs (AMD EPYC).", "r²SCAN single point with independent-particle optics, 2 runs (44 atoms, 30 k-points): 46 s (1 k-point for the optics, 92 empty bands) and 24 min (162 empty bands) on 16 vCPUs (AMD EPYC).", "Together these used 7.1 vCPU-hours."]}}